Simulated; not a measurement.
{"formula": "CuZnSnO4", "space_group": "Imma", "property": "effective masses", "method": {"name": "r²SCAN without spin–orbit coupling or phonons, as the bare bands' conductivity masses, averaged over each edge's carriers at 300 K", "program": "The DFT code and BoltzTraP2 26.3.1", "known_error": "We have no test on magnets or on bands as narrow as its holes', whose masses depend strongly on the functional, and whose real carriers often hop as small polarons."}, "notes": ["A carrier's mass is the harmonic mean over directions.", "The distance to the next band is the least at one k-point, among the states within 0.1 eV of the edge.", "The masses are averaged over magnetic domains.", "The moments are held in their order, which a real crystal may have lost at 300 K. Another order, even of nearly the same energy, can halve or double a heavy mass.", "The remaining notes are on the crystal's structure and ground state.", "r²SCAN can choose the wrong magnetic order, or give one to a crystal that really has none."], "caution": "Some of these results are doubtful; see the notes after them.", "values": {"electron_mass_mₑ": 1.0, "electron_masses_by_direction_mₑ": {"along b": 0.93, "along a": 1.0, "along c": 1.1}, "electron_density_of_states_mass_mₑ": 0.66, "effective_density_of_conduction_states_at_300_K_per_cm3": 1.4e+19, "distance_to_the_next_conduction_band_of_its_spin_eV": 0.1, "hole_mass_mₑ": 4.4, "hole_masses_by_direction_mₑ": {"along c": 2.8, "along b": 5.9, "along a": 6.6}, "hole_density_of_states_mass_mₑ": 5.7, "effective_density_of_valence_states_at_300_K_per_cm3": 3.4e+20, "distance_to_the_next_valence_band_of_its_spin_eV": 0.0}, "structure": {"cell": {"a": 5.798, "b": 6.123, "c": 9.111}, "sites": [["Cu", "4c", 0.25, 0.25, 0.25], ["Zn", "4e", 0, 0.25, 0.653], ["Sn", "4a", 0, 0, 0], ["O", "8h", 0, 0.0292, 0.2283], ["O", "8i", 0.2371, 0.25, 0.9851]], "relaxed_in": "r²SCAN", "starting_structure": "a calculated one from the Alexandria database"}, "ground_state": {"method": "r²SCAN", "program": "dft", "energy_above_hull_meV_per_atom": 40, "magnetic_order": "antiferromagnetic"}, "notes_on_the_results": {"notes": ["The gap of these bands, 1.29 eV, is well under HSE06's, 2.95, but HSE06 can overstate the gaps of such compounds, so either may be the nearer.", "The magnetic cell is twice as large as the crystal's primitive cell. That folds the bands, so the next band can be the same one, brought from another wavevector.", "The remaining notes are on the crystal's structure and ground state.", "Without a U, the gap in r²SCAN of a compound with moments on an open d shell can be several times too narrow."]}, "run_times": {"this_property": ["r²SCAN single point with band energies, 7 runs (28 atoms, 128 k-points, spin-polarised): from 53 s (bands at 1 k-point) to 4.1 min (bands at 320 k-points) on 16 vCPUs (AMD EPYC), summing to 17 min.", "BoltzTraP2, band interpolation and Boltzmann transport (28 atoms, 14 bands, 719 irreducible k-points): 39 s on 4 vCPUs (AMD EPYC).", "Together these used 4.5 vCPU-hours."]}}